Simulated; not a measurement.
{"formula": "Sc3Cu", "space_group": "Immm", "property": "magnetic ground state among collinear orders", "method": {"name": "r²SCAN", "program": "dft", "known_error": "On metals with no moment on V to Ni or in an f shell in our tests, it told rightly whether a magnet has a net moment or is an antiferromagnet in 4 of 7, gave moments to 7 of 18 that have no magnetic order, and made weak magnets' moments several times too large. Its competing phases and elements may have used any of our builds. Put on one zero, their energies agreed within 0.13 meV per atom in nine of ten, but about one magnetic run in fifty ended in another state."}, "structure": {"cell": {"a": 3.375, "b": 4.824, "c": 10.222}, "sites": [["Sc", "2a", 0, 0, 0], ["Sc", "4j", 0.5, 0, 0.2923], ["Cu", "2c", 0.5, 0.5, 0]], "relaxed_in": "r²SCAN", "starting_structure": "a calculated one from the Alexandria database"}, "values": {"magnetic_order": "none", "kind_of_order_is_decided_in_this_method": true, "net_moment_μB_per_formula_unit": 0.0}, "ground_state": {"method": "r²SCAN", "program": "dft", "energy_above_hull_meV_per_atom": 72}, "notes_on_the_results": {"notes": ["Another structure of this formula, one from Alexandria in space group Pnma, lies 52 meV per atom below the crystal.", "No lower state came from starting with parallel or opposed spins."]}}